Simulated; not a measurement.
{"title": "Cl• breaking the Si–Si back bond of (*Si)₂SiBr₂, on Si(100)-(2×1), with one Br on each dimer atom (after 1 Br₂)", "sort": "a radical's attack on a back bond", "process": "chemical etching, by neutral molecules or atoms in a vacuum, with no ions, light or solvent", "equation": "(*Si)₂SiBr₂ + Cl(g) → (*Si)SiBr₂Cl + *Si•", "notation": "A star marks an atom that is bound to the rest of the solid, a dot a dangling bond, and (g) one molecule or atom in the gas.", "surface": "Si(100)-(2×1), with one Br on each dimer atom. The surface had already been through (*Si)₂(*SiBr)SiBr + Br₂(g) → (*Si)₂SiBr₂ + *SiBr₂. Each earlier step gave the lowest such product that a search found, whatever its barrier. Br81 also leans on Si52, at 2.5 Å, which the site's formula leaves out.", "molecules": ["Cl, chlorine atom"], "series": [{"series": "A radical breaks one of a surface atom's bonds (the surface: Si(100)-(2×1), with one Br on each dimer atom; the site: 1; the bond: to *Si (a back bond); the atom's end groups: Br₂; the atom's bonds to the solid: 2; the atom that the radical attacks: the reacting one; the earlier steps: 1 × Br₂)", "what_changes": "the etchant", "here": "Cl"}, {"series": "A radical breaks one of a surface atom's bonds (the etchant: Cl; the atom's end groups: Br₂; the atom's bonds to the solid: 2; the atom that the radical attacks: the reacting one; the earlier steps: 1 × Br₂; the kind of bond: one to the solid)", "what_changes": "the surface and its site", "here": "Si(100)-(2×1), with one Br on each dimer atom; site 1; (*Si)₂SiBr₂; bond to *Si (a back bond)"}, {"series": "A radical breaks one of a surface atom's bonds (the etchant: Cl; the surface: Si(100)-(2×1), with one Br on each dimer atom; the site: 1; the atom's end groups at first: Br; the atom that the radical attacks: the reacting one; the kind of bond: one to the solid; the earlier steps' gas: Br₂)", "what_changes": "the number of earlier steps on that atom", "here": "1, (*Si)₂SiBr₂, bond to *Si (a back bond)"}], "method": {"slab": "The slab was cut from the bulk crystal, with 7 atomic layers and an H-capped back. The lowest 2 layers and their H are held. For this record DFT relaxed all but the 32 held atoms of the slab's 82 (Si₅₆H₁₆Br₁₀), in a periodic cell of 10.87 by 10.87 Å at 90° (1.18 nm²) that is 27.5 Å high.", "dft": "Plane-wave PAW DFT, with a cutoff of 510 eV (around which the plane waves fade out), a 2×2 mesh of k-points shifted from Γ by 0.5 and 0.5 of a step, Gaussian smearing of 0.01 eV and a dipole correction. Each gas is one molecule in a box, at the same cutoff. Structures were converged on r²SCAN+rVV10's own forces, to 0.03 eV/Å unless a doubt says otherwise, by our optimiser, in which a learned potential only chooses the next point. Each energy is then a single point with a search for lower electronic states, magnetic ones included. The values in HSE06-D3(BJ), rev-vdW-DF2 and RPBE are such single points on r²SCAN+rVV10's structures, and not those methods' own minima or saddles. RPBE has no dispersion term, so can put a state that dispersion binds, as it does a large adsorbed molecule, far too high.", "search": "Paths were searched with the potential PET-MAD (PET-MAD-S 1.6, learned from r²SCAN without spin), with D3(BJ) added. From 2 choices of reacting atoms it relaxed 97 poses with the bonds half made, tried to climb from 4 of them to saddles, and drove the bonds from 10 other starts, and found 6 paths, repeats included. The lowest paths, if any, were then tried in DFT. Each saddle has a negative curvature in DFT, and was followed down on both sides. A lower path, or another reaction altogether, may exist. Any barrier between the gas and the path's start wasn't searched for in DFT. Beside those counts, a second search from 23 new starts, with another learned potential, offered DFT one further path. Paths that begin after some other reaction were refused. That was so for 5 of the first search's tries, so another reaction may come first. The lowest product was also sought by a second search, from new starts. Products with no other broken bond were also sought from every side of the bond. DFT's best path from those searches strayed from the named mechanism, with its top at -0.71 eV from the reactants apart in r²SCAN+rVV10. In a further try DFT led the etchant to the bond along 5 open lines, which PET-MAD had helped to choose. On a line, one of the etchant's atoms was held near points 0.2 Å apart while the rest relaxed roughly, and was then let go. Saddles were sought freely from the humps of any line that ended as asked. Of 5 starts, 3 gave the step's new bonds with no other change, and 2 took the etchant to another atom or bond. The path that is given came from that try.", "clusters": "A value “on a cluster” is the slab's in HSE06-D3(BJ), plus the named method's less HSE06-D3(BJ)'s on H16Br4ClSi12, which is cut from each structure around the reacting atoms, with H on its 16 cut bonds. A gas is its own cluster. Those runs are the DFT code's, all-electron and scalar-relativistic, with the functionals in x2c-TZVPPall with added diffuse functions, and with no counterpoise correction. Whatever the cluster leaves out, such as most of a molecule's binding by dispersion, stays the hybrid's. As a test of the cut, the change from r²SCAN+rVV10 to HSE06-D3(BJ) in the reaction energy differs by 0.07 eV between cluster and slab, or 3% of that value.", "zero_point_terms": "They are harmonic, from the vibrations of 10 atoms at and around the reacting bonds, with all the others held.", "warnings": "The optimiser's points go through the program's interface for dynamics, which can warn of a trajectory's energy whenever the search jumps to an unrelated structure. A real change of electronic state at a given structure shows against its single point, and is then listed as a doubt."}, "known_errors": ["For five abstractions of H from silanes and germane by H or Br atoms in the gas, whose measured activation energies are 0.03 to 0.22 eV, r²SCAN+rVV10 and HSE06-D3(BJ) gave no barrier, and CCSD(T) on r²SCAN+rVV10's paths was 67% too low, so all missed our mark. The highest step of one atom's removal didn't predict the measured activation energies of eight whole etches of Si and SiO₂, and missed our mark. Three of those, all by halogens or their atoms, had a stage for which no path to a stable product was found, and the other five were off by 0.8 eV on average (about 80%).", "In a random 44 steps with a whole barrier, a harder search from another seed moved that by a mean 0.04 eV (3%), and lowered no highest saddle by over 0.05 eV, but in two it found only a barrier 0.3 or 0.5 eV (5 or 48%) higher. Of eight with a partial or stray path, it lowered one by 1.05 eV (75% of those barriers' mean). Of 11 with no barrier, it gave a saddle in one. ", "Energies are electronic ones, extrapolated to no smearing, with no zero-point, thermal or entropy terms and no spin–orbit coupling. They hold for this slab and coverage, and the slab's size wasn't varied for this case.", "A surface that earlier steps prepared may not be in its lowest form. ", "A radical's barrier depends on the side from which it comes, and even a harder search can miss the best side. "], "doubts": ["Semilocal DFT spreads an unpaired electron too widely, which usually lowers a radical's barriers, and can remove them.", "Spin–orbit coupling is left out. It lowers a free halogen atom more than a bound one, so energies from the gas are too low, slightly for Cl and most for I.", "Some of these results are doubtful; see the notes after them."], "reacting_bonds": {"mechanism_searched": "The radical binds to the reacting Si atom, and the bond parts. An attack on the bond's other atom is another step.", "site_and_mechanism": "directly", "bonds_to_form": ["Si49–Cl83"], "bonds_to_break": ["Si49–Si48"]}, "outcome": "Two saddles were found on the path. A free etchant may well be drawn to another atom first.", "values": [{"quantity": "barrier", "definition": "The energy of saddle 1 less that of the path's start. It's the path's largest rise from a minimum to a later saddle.", "eV": {"r²SCAN+rVV10": 0.34, "HSE06-D3(BJ)": 0.38, "rev-vdW-DF2": 0.25, "RPBE": 0.61, "ωB97M-V on a cluster": null}, "agreement": "The slab's 3 methods with dispersion span 0.13 eV, or 38% of r²SCAN+rVV10's value.", "zero_point_term_to_add_eV": {"r²SCAN+rVV10": -0.01}}, {"quantity": "saddle's energy from the gas", "definition": "The energy of saddle 1 less that of the reactants apart. It's negative where the saddle lies below the gas's level.", "eV": {"r²SCAN+rVV10": -0.21, "HSE06-D3(BJ)": -0.09, "rev-vdW-DF2": -0.45, "RPBE": 0.27, "ωB97M-V on a cluster": null}, "agreement": "The slab's 3 methods with dispersion agree on the sign, and span 0.36 eV, or 171% of r²SCAN+rVV10's value. RPBE, without dispersion, has the opposite sign to r²SCAN+rVV10.", "zero_point_term_to_add_eV": {"r²SCAN+rVV10": 0.0}}, {"quantity": "reverse barrier", "definition": "The energy of saddle 1 less that of the path's end. It's the largest such rise on the way back from the path's end.", "eV": {"r²SCAN+rVV10": 1.94, "HSE06-D3(BJ)": 2.05, "rev-vdW-DF2": 1.59, "RPBE": 1.67, "ωB97M-V on a cluster": null}, "agreement": "The slab's 3 methods with dispersion span 0.46 eV, or 24% of r²SCAN+rVV10's value.", "zero_point_term_to_add_eV": {"r²SCAN+rVV10": -0.04}}, {"quantity": "adsorption energy", "definition": "The energy of the path's start less that of the reactants apart. It's negative where the gas binds, before it reacts. Only places near the reacting sites were searched.", "eV": {"r²SCAN+rVV10": -0.55, "HSE06-D3(BJ)": -0.47, "rev-vdW-DF2": -0.69, "RPBE": -0.34, "ωB97M-V on a cluster": -0.36}, "agreement": "The slab's 3 methods with dispersion agree on the sign, and span 0.22 eV, or 40% of r²SCAN+rVV10's value. RPBE, without dispersion, has the same sign as r²SCAN+rVV10.", "zero_point_term_to_add_eV": {"r²SCAN+rVV10": 0.01}}, {"quantity": "reaction energy", "definition": "The energy of the path's end less that of the reactants apart. It's negative where the step releases energy. The product is the minimum in which this path ends, and may not be the lowest.", "eV": {"r²SCAN+rVV10": -2.16, "HSE06-D3(BJ)": -2.14, "rev-vdW-DF2": -2.04, "RPBE": -1.4, "ωB97M-V on a cluster": -2.25}, "agreement": "The slab's 3 methods with dispersion agree on the sign, and span 0.12 eV, or 6% of r²SCAN+rVV10's value. RPBE, without dispersion, has the same sign as r²SCAN+rVV10.", "zero_point_term_to_add_eV": {"r²SCAN+rVV10": 0.04}}], "notes": ["Where two minima follow each other on the path, the saddle between them wasn't located. They can differ in conformation or in bonding.", "A separate search over sites and conformers found no product of this equation alone that lies more than 0.05 eV below this path's.", "HSE06-D3(BJ)'s values, and those on a cluster that build on them, are less sure, since the program warned of intermediate 2 and the path's end (dispersion reference change).", "In HSE06-D3(BJ) the atoms' moments differ much from r²SCAN+rVV10's in intermediate 1 and saddle 2.", "ωB97M-V on a cluster gave no energy for saddle 1 and intermediate 1. A closed shell or a doublet on the cluster can't stand for the slab's spin.", "In ωB97M-V on a cluster the atoms' moments differ much from r²SCAN+rVV10's in saddle 2."], "states": {"about": "All of these are r²SCAN+rVV10's, unless a key names another method. An atom's number is its place in the cell, and a bonded neighbour is any atom within about 1.3 times the sum of the covalent radii, which at a saddle can be a mere contact. Energies count from the surface before the step, with any arriving gas far away. An imaginary wavenumber is from DFT's curvature along a direction that the optimiser's model gave, so its size is a lower limit. Bader's charges are left out where their basins were doubtful, and on a slab with covalent bonds between like atoms, where their signs can mislead. Löwdin's are on another scale, and are too positive by the electrons that their orbitals miss, as their mean shows. Atoms' moments are Hirshfeld's. A slab's gap and edges are those of the whole thin slab at its k-points, surface states and underside included, so they aren't the material's own. Those points omit Γ, so they can overstate even the slab's gap, and serve only to compare states. The dipole is the whole cell's, and is positive where its positive end is on top.", "in_order": [{"state": "the surface before the step", "is": "a minimum", "lengths_Å": {"Si49–Si48": 2.31}, "bonded_neighbours_Å": {"Si48": "Si49 2.31, Si36 2.33, Si33 2.34, Si56 2.34", "Si49": "Br73 2.19, Br81 2.31, Si48 2.31, Si41 2.33"}, "loewdin_charges_e": {"Si48": -0.01, "Si49": 0.47, "mean of all atoms": 0.04}, "gap_eV": {"r²SCAN+rVV10": 1.41, "HSE06-D3(BJ)": 1.85}, "band_edges_from_the_vacuum_eV": {"r²SCAN+rVV10": {"highest_filled": -5.82, "lowest_empty": -4.41}, "HSE06-D3(BJ)": {"highest_filled": -6.13, "lowest_empty": -4.28}}, "dipole_e_Å": -0.47}, {"state": "the arriving gas", "is": "an atom of Cl", "bonded_neighbours_Å": {"Cl83": "none"}, "loewdin_charges_e": {"Cl83": 0.01, "mean of all atoms": 0.01}, "moments_muB": {"molecule": 1.0, "Cl83": 1.0}}, {"state": "the path's start", "is": "a minimum", "energy_eV": -0.55, "lengths_Å": {"Si49–Cl83": 4.6, "Si49–Si48": 2.31}, "bonded_neighbours_Å": {"Si48": "Si49 2.31, Si36 2.33, Si56 2.33, Si33 2.34", "Si49": "Br73 2.18, Br81 2.31, Si48 2.31, Si41 2.33", "Cl83": "none"}, "loewdin_charges_e": {"Si48": -0.01, "Si49": 0.46, "Cl83": -0.28, "mean of all atoms": 0.04}, "moments_muB": {"cell": 1.0, "Cl83": 0.63, "Br80": 0.22}, "gap_eV": {"r²SCAN+rVV10": 0.3, "HSE06-D3(BJ)": 0.85}, "dipole_e_Å": -0.82}, {"state": "saddle 1", "is": "a saddle", "energy_eV": -0.21, "lengths_Å": {"Si49–Cl83": 2.78, "Si49–Si48": 2.37}, "angles_deg": {"Si48–Si49–Cl83": 87}, "imaginary_wavenumber_per_cm": 81, "bonded_neighbours_Å": {"Si48": "Si33 2.34, Si56 2.37, Si49 2.37, Si36 2.38", "Si49": "Br73 2.25, Br81 2.27, Si41 2.33, Si48 2.37", "Cl83": "none"}, "loewdin_charges_e": {"Si48": 0.03, "Si49": 0.5, "Cl83": -0.32, "mean of all atoms": 0.04}, "moments_muB": {"cell": 1.0, "Cl83": 0.42, "Br80": 0.27}, "gap_eV": {"r²SCAN+rVV10": 0.3, "HSE06-D3(BJ)": 0.77}, "dipole_e_Å": -0.49}, {"state": "intermediate 1", "is": "a minimum", "energy_eV": -1.13, "lengths_Å": {"Si49–Cl83": 2.1, "Si49–Si48": 2.53}, "bonded_neighbours_Å": {"Si48": "Si36 2.33, Si33 2.34, Si56 2.38, Si49 2.53", "Si49": "Cl83 2.10, Br81 2.22, Br73 2.34, Si41 2.45, Si48 2.53", "Cl83": "Si49 2.10"}, "loewdin_charges_e": {"Si48": 0.02, "Si49": 0.6, "Cl83": -0.18, "mean of all atoms": 0.04}, "gap_eV": {"r²SCAN+rVV10": 0.0, "HSE06-D3(BJ)": 0.4}, "dipole_e_Å": -0.5, "other_bonds_since_the_reactants": "Si52–Br81 parted"}, {"state": "saddle 2", "is": "a saddle", "energy_eV": -1.07, "lengths_Å": {"Si49–Cl83": 2.09, "Si49–Si48": 2.6}, "angles_deg": {"Si48–Si49–Cl83": 75}, "imaginary_wavenumber_per_cm": 13, "bonded_neighbours_Å": {"Si48": "Si36 2.33, Si33 2.34, Si56 2.37, Si49 2.60", "Si49": "Cl83 2.09, Br81 2.25, Br73 2.29, Si41 2.45, Si48 2.60", "Cl83": "Si49 2.09"}, "loewdin_charges_e": {"Si48": 0.03, "Si49": 0.62, "Cl83": -0.16, "mean of all atoms": 0.04}, "gap_eV": {"r²SCAN+rVV10": 0.0, "HSE06-D3(BJ)": 0.54}, "dipole_e_Å": -0.51}, {"state": "intermediate 2", "is": "a minimum", "energy_eV": -1.51, "lengths_Å": {"Si49–Cl83": 2.1, "Si49–Si48": 3.37}, "bonded_neighbours_Å": {"Si48": "Si36 2.31, Si33 2.32, Si56 2.34", "Si49": "Cl83 2.10, Br73 2.22, Br81 2.29, Br76 2.76, Si41 2.51", "Cl83": "Si49 2.10"}, "loewdin_charges_e": {"Si48": 0.02, "Si49": 0.68, "Cl83": -0.15, "mean of all atoms": 0.04}, "moments_muB": {"cell": 1.0, "Si48": 0.43}, "gap_eV": {"r²SCAN+rVV10": 0.74, "HSE06-D3(BJ)": 1.07}, "dipole_e_Å": -0.43, "other_bonds_since_the_reactants": "Si49–Br76 formed, and Si52–Br81 parted"}, {"state": "the path's end", "is": "a minimum", "energy_eV": -2.16, "lengths_Å": {"Si49–Cl83": 2.06, "Si49–Si48": 3.97}, "bonded_neighbours_Å": {"Si48": "Si56 2.31, Si36 2.31, Si33 2.31", "Si49": "Cl83 2.06, Br73 2.22, Br81 2.24, Br76 2.80, Si41 2.38", "Cl83": "Si49 2.06"}, "loewdin_charges_e": {"Si48": 0.01, "Si49": 0.7, "Cl83": -0.16, "mean of all atoms": 0.04}, "moments_muB": {"cell": 1.0, "Si48": 0.47}, "gap_eV": {"r²SCAN+rVV10": 0.86, "HSE06-D3(BJ)": 1.19}, "dipole_e_Å": -0.45, "other_bonds_since_the_reactants": "Si49–Br76 formed, and Si52–Br81 parted"}]}, "structures": {"about": "Positions in Å of the reacting groups and the atoms that hold them, with the vacuum along +z. The minima and saddles are r²SCAN+rVV10's. The slab is periodic in its plane, so two bonded atoms may be printed a cell apart.", "the path's start": "Si33 -0.07 5.50 12.40; Si36 2.76 2.72 12.21; Si41 4.19 6.72 13.66; Si48 1.34 4.00 13.53; Si49 2.76 5.29 14.81; Si56 0.45 2.27 14.82; Br73 1.65 6.48 16.25; Br76 6.67 3.12 17.20; Br81 3.69 3.86 16.37; Cl83 1.34 3.83 18.93", "saddle 1": "Si33 -0.05 5.47 12.40; Si36 2.71 2.82 12.33; Si41 4.20 6.72 13.66; Si48 1.31 4.12 13.75; Si49 2.68 5.58 15.02; Si56 0.43 2.23 14.85; Br73 2.50 7.49 16.20; Br76 6.40 2.83 17.42; Br81 3.94 4.27 16.38; Cl83 0.89 5.16 17.11", "saddle 2": "Si33 -0.03 5.47 12.40; Si36 2.72 2.76 12.24; Si41 4.11 6.72 13.84; Si48 1.37 4.06 13.63; Si49 2.52 5.63 15.36; Si56 0.45 2.27 14.88; Br73 2.99 7.26 16.89; Br76 6.21 3.20 17.26; Br81 3.16 3.83 16.54; Cl83 0.48 5.71 15.81", "the path's end": "Si33 -0.02 5.47 12.38; Si36 2.74 2.71 12.18; Si41 4.22 6.85 13.95; Si48 1.38 4.03 13.52; Si49 3.18 6.48 16.06; Si56 0.46 2.36 14.82; Br73 2.91 8.66 16.44; Br76 3.59 3.73 15.85; Br81 3.95 5.96 18.10; Cl83 1.25 5.81 15.90"}, "notes_on_the_results": {"doubts": ["The layer is crowded, with a Br of the reacting atom 3.02 Å from another atom's, and the energies include that strain or its relief.", "By intermediate 1, Si52–Br81 parted too. The equation doesn't show that, and the energies include it.", "In intermediate 1 and saddle 2 the total moment doesn't fit the number of electrons, since levels are partly filled over the k-points. That is no true spin state of one reacting site.", "Before the step Br81 bridges the reacting atom and another, which the site's formula doesn't show."]}, "run_times": ["search for the lowest product with the learned potential PET-MAD and D3(BJ), 2 runs (82 to 83 atoms): 307 to 383 s each on 16 vCPUs (AMD EPYC).", "r²SCAN+rVV10 relaxation, with the learned potential PET-MAD choosing the steps, 12 runs (80 to 83 atoms): 28 to 5,973 s each on 16 vCPUs (AMD EPYC, Intel Xeon).", "r²SCAN+rVV10 single point, with a search for lower electronic states, 22 runs (80 to 83 atoms): 43 to 293 s each on 16 vCPUs (AMD EPYC, Intel Xeon, Intel Xeon 6975P-C).", "r²SCAN+rVV10 relaxation of a molecule in the DFT code, with the learned potential PET-MAD choosing the steps, 2 runs (1 to 2 atoms): 9 to 75 s each on 8 vCPUs (AMD EPYC).", "r²SCAN+rVV10 single point of a molecule in the DFT code, with a search for lower electronic states, 2 runs (1 to 2 atoms): 12 to 127 s each on 8 vCPUs (AMD EPYC).", "relaxations with the learned potential PET-MAD and D3(BJ) (82 atoms): 117 s on 8 vCPUs (Intel Xeon).", "search for the step's paths with the learned potential PET-MAD and D3(BJ) (83 atoms): 1,431 s on 16 vCPUs (Intel Xeon).", "starts for a second search with the learned potential PET-MAD and D3(BJ) (83 atoms): 220 s on 8 vCPUs (Intel Xeon).", "searches for saddles and their ends with a learned potential, and not DFT (83 atoms): 216 s on one shared H100.", "single points on a second search's paths with the learned potential PET-MAD and D3(BJ) (83 atoms): 31 s on 4 vCPUs (Intel Xeon).", "r²SCAN+rVV10 search for saddles and their ends in the DFT code, with the learned potential PET-MAD choosing the steps, 2 runs (83 atoms): 2,317 to 7,302 s each on 16 vCPUs (AMD EPYC, Intel Xeon).", "first guesses at the step's saddles with the learned potential PET-MAD and D3(BJ) (83 atoms): 259 s on 16 vCPUs (AMD EPYC).", "relaxations with a learned potential, and not DFT (83 atoms): 48 s on one shared H100.", "checks of the proposed structures with the learned potential PET-MAD and D3(BJ) (83 atoms): 25 s on 8 vCPUs (AMD EPYC).", "rev-vdW-DF2 single point, with a search for lower electronic states, 3 runs (82 to 83 atoms): 35 to 179 s each on 16 vCPUs (AMD EPYC, Intel Xeon).", "RPBE single point, with a search for lower electronic states, 3 runs (82 to 83 atoms): 29 to 200 s each on 16 vCPUs (AMD EPYC, Intel Xeon).", "HSE06-D3(BJ) single point, with a search for lower electronic states, 3 runs (82 to 83 atoms): 14 to 23 s each on one H100.", "rev-vdW-DF2 single point of a molecule in the DFT code, with a search for lower electronic states (1 atoms): 102 s on 8 vCPUs (AMD EPYC).", "RPBE single point of a molecule in the DFT code, with a search for lower electronic states (1 atoms): 35 s on 8 vCPUs (AMD EPYC).", "HSE06-D3(BJ) single point of a molecule in the DFT code, with a search for lower electronic states (1 atoms): 33 s on 8 vCPUs (AMD EPYC).", "rev-vdW-DF2 single points on 3 structures in the DFT code, with a search for lower electronic states (83 atoms): 295 s on 16 vCPUs (AMD EPYC).", "RPBE single points on 3 structures in the DFT code, with a search for lower electronic states (83 atoms): 292 s on 16 vCPUs (AMD EPYC).", "HSE06-D3(BJ) single points on 3 structures in the DFT code, with a search for lower electronic states (83 atoms): 50 s on one H100.", "r²SCAN+rVV10 force constants by finite differences in the DFT code, 11 runs (82 to 83 atoms): 599 to 1,973 s each on 16 vCPUs (AMD EPYC 9755, Intel Xeon 6975P-C).", "r²SCAN+rVV10 force constants by finite differences in the DFT code (1 atoms): 80 s on 8 vCPUs (AMD EPYC).", "search for open lines to the bond with the learned potential PET-MAD and D3(BJ) (83 atoms): 645 s on 16 vCPUs (AMD EPYC).", "r²SCAN+rVV10 search for a direct attack in the DFT code, with the learned potential PET-MAD choosing the steps, 5 runs (83 atoms): 1,130 to 9,490 s each on 16 vCPUs (AMD EPYC, Intel Xeon).", "search for an intact product with the learned potential PET-MAD and D3(BJ) (83 atoms): 556 s on 16 vCPUs (AMD EPYC).", "rev-vdW-DF2 single points on 6 structures in the DFT code, with a search for lower electronic states (83 atoms): 982 s on 16 vCPUs (Intel Xeon).", "RPBE single points on 6 structures in the DFT code, with a search for lower electronic states (83 atoms): 1,419 s on 16 vCPUs (Intel Xeon).", "HSE06-D3(BJ) single points on 6 structures in the DFT code, with a search for lower electronic states (83 atoms): 115 s on one H100.", "single points of a molecule or a capped cluster in HSE06-D3(BJ), ωB97M-V, r²SCAN+rVV10, in a triple-zeta basis, in the DFT code, 5 runs (32 to 33 atoms): 39 to 944 s each on 16 vCPUs (AMD EPYC, Intel Xeon 6975P-C, Intel Xeon Platinum 8488C).", "single points of a molecule or a capped cluster in HSE06-D3(BJ), ωB97M-V, r²SCAN+rVV10, in a triple-zeta basis, in the DFT code (1 atoms): 4 s on 8 vCPUs (AMD EPYC)."]}